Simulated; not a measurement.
{"formula": "CoTiWO6", "space_group": "P-31c", "property": "orbital make-up of the electronic states", "method": {"name": "r²SCAN+U (U = 2.3 eV on Co, 1.4 eV on Ti and 3 eV on W), with Löwdin's projections of the states", "program": "our DFT code", "known_error": "In our tests on eleven compounds of Cr to Ni, VASP's U, which acts on other orbitals than our DFT code's, gave the d states 1 to 9 points more of the valence edge, in one made the lowest empty state another band's, and moved the d states' centre up by up to 0.4 eV and the anion's p down by up to 0.6 in the five where those were compared, while another choice of orbitals often changes a share by 10 to 60% of itself."}, "notes": ["Our DFT code projects the states on free atoms' orbitals, made orthogonal by Löwdin's method, and our own script averages over energy, so counts and shares are approximate.", "A shell's centre is the mean energy of the middle 80% of its filled states, over all its element's atoms, and its marks are the means around their 10% and 90% points. Its count includes its share of the bonds, so a formally empty shell has one too.", "What a shell has below the lowest energy that is counted, as in the 2s bands of N, O and F, is left out, so its count can be short.", "Energies are from the valence-band top, and states are counted down to −12 eV. A shell may have gaps between its marks, so its centre is a mean and needn't be a level. Weight in a distant band can pull a mark far out, and the centre too.", "The U lowers the filled states of the shell that it acts on and raises the empty ones, so these figures depend on its size.", "The shares of the highest filled and the lowest empty state are means over any states that are degenerate with them. Those within 0.3 eV can differ, since a flatter band nearby can outweigh that state.", "The rest of the states lies in shells that aren't named, such as most elements' outer s, or in no orbital, as between the atoms. Most metals' empty p shells aren't projected on, so their neighbours' counts and shares take in part of that weight.", "These states are calculated without spin–orbit coupling, which would split W 5d.", "The remaining notes are on the crystal's structure and ground state.", "In our tests on oxides, the gap in r²SCAN with a U missed measured ones by 0.5 eV on average, and was about as often too wide as too narrow.", "r²SCAN+U can choose the wrong magnetic order, or give one to a crystal that really has none."], "caution": "The crystal's structure or ground state is in some doubt; see the notes after the results.", "structure": {"cell": {"a": 5.055, "c": 8.893}, "sites": [["Co", "2b", 0, 0, 0], ["Ti", "2c", "1/3", "2/3", 0.25], ["W", "2d", "2/3", "1/3", 0.25], ["O", "12i", 0.0061, 0.3565, 0.6333]], "relaxed_in": "r²SCAN+U (U = 2.3 eV on Co, 1.4 eV on Ti and 3 eV on W)", "starting_structure": "a calculated one from the Alexandria database"}, "values": {"filled_shells": {"Co 3d": {"electrons_per_atom": 7.1, "centre_eV": -2.31, "lower_mark_eV": -5.0, "upper_mark_eV": -0.2}, "Ti 3d": {"electrons_per_atom": 1.9, "centre_eV": -3.58, "lower_mark_eV": -5.5, "upper_mark_eV": -1.3}, "W 5d": {"electrons_per_atom": 2.9, "centre_eV": -4.7, "lower_mark_eV": -5.8, "upper_mark_eV": -2.2}, "O 2p": {"electrons_per_atom": 4.9, "centre_eV": -2.93, "lower_mark_eV": -5.4, "upper_mark_eV": -0.8}}, "shares_within_0.3_eV_of_the_valence_band_top_percent": {"Co 3d": 66, "O 2p": 30, "Ti 3d": 2, "W 5d": 1, "the rest": 1}, "shares_within_0.3_eV_of_the_conduction_band_bottom_percent": {"Ti 3d": 36, "W 5d": 35, "O 2p": 18, "Co 3d": 7, "the rest": 4}, "shares_of_the_highest_filled_state_percent": {"Co 3d": 52, "O 2p": 46, "Ti 3d": 1, "W 5d": 1, "the rest": 1}, "shares_of_the_lowest_empty_state_percent": {"Ti 3d": 32, "W 5d": 31, "O 2p": 19, "Co 3d": 9, "the rest": 9}}, "ground_state": {"method": "r²SCAN+U", "program": "our DFT code", "energy_above_hull_meV_per_atom": 79, "magnetic_order": "antiferromagnetic"}, "notes_on_the_results": {"notes": ["The remaining notes are on the crystal's structure and ground state.", "The electrons with a U may settle in several states, and this is the lowest that a search found in this cell."]}, "run_times": {"this_property": ["Our DFT code, r²SCAN+U single point with density of states (18 atoms, 108 k-points, 1,183-point k-mesh for the density of states, spin-polarised): 44 s on 16 vCPUs (AMD EPYC)."]}}